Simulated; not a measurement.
{"formula": "BaHo2O4", "space_group": "Pnma", "property": "effective masses", "method": {"name": "r²SCAN without spin–orbit coupling or phonons, as the bare bands' conductivity masses, averaged over each edge's carriers at 300 K", "program": "Our DFT code and BoltzTraP2 26.3.1", "known_error": "We have no test with 4f electrons in the core, and in our tests against HSE06 with spin–orbit coupling, r²SCAN's mean masses were 8% off for the electrons of 12 semiconductors and 13% off for the holes of nine, which were mostly too light."}, "notes": ["A carrier's mass is the harmonic mean over directions.", "The distance to the next band is the least at one k-point, among the states within 0.1 eV of the edge.", "Real 4f levels, which are left out, can lie within the gap, and then take the place of a band edge.", "The remaining notes are on the crystal's structure and ground state.", "Ho is calculated as trivalent, with its 4f electrons held in the core, so their moment and levels are left out. Its PAW file is pslibrary's, regenerated with an added f projector that was set by agreement with VASP.", "The gap in r²SCAN is usually too narrow, but the 4f levels that are left out, above all Pr's and Tb's, can really lie inside a wide gap, and make the real one narrower still."], "caution": "The crystal's structure or ground state is in some doubt; see the notes after the results.", "structure": {"cell": {"a": 10.371, "b": 3.432, "c": 12.053}, "sites": [["Ba", "4c", 0.2469, 0.25, 0.1492], ["Ho", "4c", 0.0736, 0.25, 0.3891], ["Ho", "4c", 0.0779, 0.25, 0.8913], ["O", "4c", 0.0701, 0.25, 0.5742], ["O", "4c", 0.2905, 0.25, 0.8423], ["O", "4c", 0.385, 0.25, 0.518], ["O", "4c", 0.4813, 0.25, 0.2828]], "relaxed_in": "r²SCAN", "starting_structure": "a calculated one from the Materials Project"}, "values": {"electron_mass_mₑ": 0.63, "electron_masses_by_direction_mₑ": {"along b": 0.37, "along c": 0.88, "along a": 1.1}, "electron_density_of_states_mass_mₑ": 0.7, "effective_density_of_conduction_states_at_300_K_per_cm3": 1.5e+19, "conduction_bottom_at": "Γ", "distance_to_the_next_conduction_band_eV": 0.42, "hole_mass_mₑ": 2.9, "hole_masses_by_direction_mₑ": {"along c": 2.1, "along b": 2.5, "along a": 5.9}, "hole_density_of_states_mass_mₑ": 3.1, "effective_density_of_valence_states_at_300_K_per_cm3": 1.4e+20, "valence_top_at": "Γ", "distance_to_the_next_valence_band_eV": 0.0}, "ground_state": {"method": "r²SCAN", "program": "our DFT code", "energy_above_hull_meV_per_atom": 0, "magnetic_order_without_4f_moments": "none"}, "notes_on_the_results": {"notes": ["The remaining notes are on the crystal's structure and ground state.", "Learned potentials relaxed some other structures of this formula and put them higher, and DFT didn't calculate them, so one may still be lower."]}, "run_times": {"this_property": ["Our DFT code, r²SCAN single point with band energies, 6 runs (28 atoms, 24 k-points): from 13 s (bands at 34 k-points) to 1.8 min (bands at 320 k-points) on 16 vCPUs (AMD EPYC), summing to 4.3 min.", "BoltzTraP2, band interpolation and Boltzmann transport (28 atoms, 12 bands, 420 irreducible k-points): 22 s on 4 vCPUs (AMD EPYC).", "Together these used 71 vCPU-minutes."]}}